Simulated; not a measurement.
{"property": "how strain changes a hop's barrier", "host": "fcc Au", "formula": "Au", "defect": "W on a site of Au paired with a vacancy of Au", "symbol": "W_Au–v_Au", "method": "Plane-wave PAW DFT, in a supercell of 108 sites with 4×4×4 k-points, Methfessel–Paxton smearing of 0.2 eV and the defect's own symmetry, at 0 K and without vibrations, dispersion or spin–orbit coupling. The starts are the lowest form and the highest saddle of the lowest path for long-range travel that a search with elastic bands had found in r²SCAN, without strain and with an older build. That path keeps the vacancy within 4.2 Å of the guest. PBEsol relaxed the atoms to 0.005 eV/Å without strain, and to 0.01 at each strain of the series. The saddle, to twice those forces, came from a minimum-mode search on 2×2×2 k-points that tested its curvature and order once but not its ends, and was mostly followed by relaxations across that mode and our own Newton steps along it. r²SCAN and RPBE each moved the atoms again, without strain. Each method has its own lattice and elastic constants, and its cutoff's middle is 390 eV in PBEsol, 450 eV in r²SCAN and 390 eV in RPBE. Each relaxed cell was searched for lower electronic states of that symmetry. A strained one starts from the unstrained structure and magnetic order, so another form may come lower under strain. Dipoles come from the stress less the perfect supercell's, averaged over the defect's own symmetry.", "known_error": "This kind missed its check against measurements. The main methods missed five measured migration volumes, all small and four of them in metals, by 93% of their mean size on average, and one in its sign. PBEsol came within 15% on average of ten activation volumes of diffusion in Cu, Ag, Au and Al, but those are mostly the vacancy's formation. Five interstitials' anisotropies at rest in bcc metals came within 4% on average, though four were measured only as one range. No compound or saddle's anisotropy was checked. The k-mesh suits the barrier and the migration volume, in which its error mostly cancels, but is coarse for each state's own relaxation volume and dipole. ", "definitions": "Strain and stress are positive in tension. The conventional cell's a lies along x and its b in the plane of x and y, and tensors are listed as xx, yy, zz, yz, xz and xy. The elastic dipole is minus the formation energy's slope in the strain, with the atoms' chemical potentials fixed. The relaxation volume is that energy's slope in the pressure, where 1 Å³ is 6.24 meV/GPa. It's the crystal's change of volume at a fixed number of sites. An atom's listed neighbours are only its nearest, and may leave out bonds that are over about a tenth longer. So these volumes and the series leave out the new site that a vacancy's atom may take elsewhere, which its formation volume and enthalpy would include. The barrier is the saddle's energy over the lowest form's, which needn't lie beside it, and leaves out the defect's formation. The migration dipole is the saddle's less the mean over the lowest form's orientations, and a positive migration volume means that pressure raises the barrier. Under biaxial strain the crystal is a film on the named plane with a free face, and under uniaxial stress a bar along the named direction with free sides, both by linear elasticity. Slopes are for the printed orientation under each equivalent plane or direction. The series takes at each sign the one that lowers the energy most, as if the defect could turn, and does so for the form and the saddle separately, so it gives the easiest copy of this hop, which needn't be enough for long-range travel. The barrier's slopes hold only while a strain splits the lowest form's orientations by less than kT.", "notes": ["In PBEsol the search for lower electronic states lowered the saddle by 0.16 eV, and the values are for that lower state."], "host_crystal": {"space_group": "Fm-3m", "a_b_c_Å": {"PBEsol": [4.083, 4.083, 4.083], "r²SCAN": [4.124, 4.124, 4.124], "RPBE": [4.198, 4.198, 4.198]}, "volume_per_atom_Å3": {"PBEsol": 17.01, "r²SCAN": 17.54, "RPBE": 18.5}, "bulk_modulus_GPa": {"PBEsol": 175, "r²SCAN": 154, "RPBE": 121}, "elastic_constants_in_PBEsol_GPa": {"C11": 193, "C12": 166, "C44": 34}}, "lowest_form": {"structure_in_PBEsol": {"point_group_within_0.04_Å": "4mm", "in_words": "One W has 12 Au at 2.82 to 2.86 Å, and lies on a site of Au, which in the perfect crystal has 12 neighbours at a mean 2.89 Å. A site of Au, which in the perfect crystal has 12 neighbours at a mean 2.89 Å, is empty, with 12 Au at 2.82 to 2.84 Å from its middle.", "nearest_atoms_Å": ["W 2.02 0.00 0.00", "Au 0.01 1.98 0.00", "Au 0.01 0.00 1.98", "Au -2.01 2.00 2.00", "Au 0.01 -1.98 0.00", "Au 0.01 0.00 -1.98", "Au -2.01 -2.00 2.00", "Au -2.01 2.00 -2.00", "Au -2.01 -2.00 -2.00", "Au 2.04 2.00 2.00", "Au -4.02 2.01 0.00", "Au -4.02 0.00 2.01", "Au 2.04 -2.00 2.00", "Au 2.04 2.00 -2.00", "Au -4.02 -2.01 0.00", "Au -4.02 0.00 -2.01", "Au 2.04 -2.00 -2.00", "Au 4.06 2.00 0.00", "Au 4.06 0.00 2.00", "Au 4.06 -2.00 0.00"]}, "change_in_the_cell's_moment_μB": {"PBEsol": 0.0, "r²SCAN": 2.9, "RPBE": 2.2}, "guest's_moment_μB": {"PBEsol": 0.0, "r²SCAN": 1.7, "RPBE": 1.3}, "Bader_charges_and_volumes_in_PBEsol": "W +1.15 e and 14.3 Å³", "elastic_dipole_eV": {"PBEsol": [-9.3, -8.9, -8.9, 0.0, 0.0, 0.0], "r²SCAN": [-8.8, -8.1, -8.1, 0.0, 0.0, 0.0], "RPBE": [-7.5, -6.9, -6.9, 0.0, 0.0, 0.0]}, "relaxation_volume_Å3": {"PBEsol": -8.3, "r²SCAN": -8.7, "RPBE": -9.4}}, "saddle": {"structure_in_PBEsol": {"point_group_within_0.04_Å": "mmm", "in_words": "One W lies between the sites, with 4 Au at 2.65 Å. A site of Au, which in the perfect crystal has 12 neighbours at a mean 2.89 Å, is empty, with 2 Au at 2.62 Å, 5 Au at 2.80 to 2.86 Å and 4 Au at 3.01 Å from its middle. A second has the same distances. The largest moments, in μB, are 1.76 on W.", "nearest_atoms_Å": ["W 0.00 0.00 0.00", "Au -2.84 0.86 0.00", "Au -0.86 2.84 0.00", "Au 2.84 -0.86 0.00", "Au 0.86 -2.84 0.00", "Au 1.02 -1.02 2.22", "Au -1.02 1.02 2.22", "Au 1.02 -1.02 -2.22", "Au -1.02 1.02 -2.22", "Au 3.00 3.00 0.00", "Au -3.00 -3.00 0.00", "Au -3.02 -1.03 2.04", "Au 1.03 3.02 2.04", "Au 3.02 1.03 2.04", "Au -1.03 -3.02 2.04", "Au -3.02 -1.03 -2.04", "Au 1.03 3.02 -2.04", "Au 3.02 1.03 -2.04", "Au -1.03 -3.02 -2.04"]}, "change_in_the_cell's_moment_μB": {"PBEsol": 2.4, "r²SCAN": 3.4, "RPBE": 3.1}, "guest's_moment_μB": {"PBEsol": 1.8, "r²SCAN": 2.5, "RPBE": 2.3}, "Bader_charges_and_volumes_in_PBEsol": "W +1.11 e and 17.6 Å³", "elastic_dipole_eV": {"PBEsol": [-7.3, -7.3, 0.1, 0.0, 0.0, 1.2], "r²SCAN": [-6.3, -6.3, 0.6, 0.0, 0.0, 0.5], "RPBE": [-5.1, -5.1, 1.3, 0.0, 0.0, 0.6]}, "relaxation_volume_Å3": {"PBEsol": -4.4, "r²SCAN": -4.1, "RPBE": -4.0}}, "hop": {"largest_moves_between_its_ends": "W by (2.1, 2.1, 0.0) Å", "barrier_eV": {"PBEsol": 1.89, "r²SCAN": 1.47, "RPBE": 1.49}, "migration_dipole_eV": {"PBEsol": [1.8, 1.8, 9.1, 0.0, 0.0, 1.2], "r²SCAN": [2.1, 2.1, 9.0, 0.0, 0.0, 0.5], "RPBE": [1.9, 1.9, 8.4, 0.0, 0.0, 0.6]}, "migration_volume_Å3": {"PBEsol": 3.9, "r²SCAN": 4.5, "RPBE": 5.4}, "slopes_of_the_barrier": {"meV_per_%_of_biaxial_strain": {"(1 1 1), (1 1 -1)": {"PBEsol": -8, "r²SCAN": -16, "RPBE": -14}, "(1 -1 -1), (1 -1 1)": {"PBEsol": -45, "r²SCAN": -31, "RPBE": -34}}, "meV_per_%_of_strain_under_uniaxial_stress": {"[1 0 0], [0 1 0]": {"PBEsol": 33, "r²SCAN": 31, "RPBE": 28}, "[0 0 1]": {"PBEsol": -75, "r²SCAN": -70, "RPBE": -66}}}, "classical_rates_with_an_assumed_prefactor_of_1e13_per_s": {"at_400_°C": {"log10_of_hops_per_s": {"PBEsol": -1.2, "r²SCAN": 2.0, "RPBE": 1.9}, "factor_at_1_GPa_of_pressure": {"PBEsol": 0.66, "r²SCAN": 0.61, "RPBE": 0.56}, "range_of_the_methods_in_decades": 3.2}}}, "agreement_of_the_methods": "Each of the defect's volumes and slopes has 3 methods. Of the 7 that aren't close to zero, they agree on every sign, and their range is a median 13% of the largest size.", "series_in_PBEsol": {"hydrostatic_pressure": {"volume_change_%": [-1.5, 0.0, 1.5], "pressure_GPa": [2.75, 0.0, -2.5], "lowest_form": {"mean_distance_from_W_to_its_12_nearest_Au_Å": [2.824, 2.835, 2.845], "mean_distance_from_an_empty_site_of_Au_to_its_neighbours_Å": [2.813, 2.831, 2.848]}, "saddle": {"mean_distance_from_W_to_its_4_nearest_Au_Å": [2.633, 2.645, 2.658], "mean_distance_from_an_empty_site_of_Au_to_its_neighbours_less_any_that_has_left_its_site_Å": [2.851, 2.865, 2.88]}, "barrier_eV": [1.957, 1.892, 1.829]}, "biaxial_strain_on_(1 1 1)_unless_another_is_named": {"strain_%": [-2.0, -1.0, 0.0, 1.0, 2.0], "stress_GPa": [-4.1, -1.83, 0.0, 1.45, 2.59], "volume_change_per_unit_strain": 0.62, "lowest_form": {"mean_distance_from_W_to_its_12_nearest_Au_Å": [2.823, 2.83, 2.835, 2.839, 2.841], "mean_distance_from_an_empty_site_of_Au_to_its_neighbours_Å": [2.812, 2.823, 2.831, 2.837, 2.841]}, "saddle": {"plane": ["(1 1 1)", "(1 1 1)", null, "(1 -1 -1)", "(1 -1 -1)"], "mean_distance_from_W_to_its_4_nearest_Au_Å": [2.635, 2.639, 2.645, 2.649, 2.653], "mean_distance_from_an_empty_site_of_Au_to_its_neighbours_less_any_that_has_left_its_site_Å": [2.853, 2.859, 2.865, 2.87, 2.874]}, "barrier_eV": [1.96, 1.916, 1.892, 1.869, 1.878]}, "uniaxial_stress_along_[1 0 0]_unless_another_is_named": {"strain_%": [-1.0, 0.0, 1.0], "stress_GPa": [-0.35, 0.0, 0.42], "volume_change_per_unit_strain": 0.07, "lowest_form": {"direction": ["[1 0 0]", null, "[0 1 0]"], "mean_distance_from_W_to_its_12_nearest_Au_Å": [2.834, 2.835, 2.835], "mean_distance_from_an_empty_site_of_Au_to_its_neighbours_Å": [2.829, 2.831, 2.831]}, "saddle": {"direction": ["[1 0 0]", null, "[0 0 1]"], "mean_distance_from_W_to_its_4_nearest_Au_Å": [2.648, 2.645, 2.652], "mean_distance_from_an_empty_site_of_Au_to_its_neighbours_less_any_that_has_left_its_site_Å": [2.864, 2.865, 2.866]}, "barrier_eV": [1.867, 1.892, 1.823]}}, "run_times": ["PBEsol relaxation and search for lower states of the perfect supercell, in the DFT code (108 atoms): 73 s on 32 vCPUs (AMD EPYC).", "PBEsol relaxation and search for lower states, in the DFT code, 2 runs (107 atoms): 672 to 1,059 s each on 32 vCPUs (AMD EPYC).", "PBEsol relaxations and searches for lower states under strain of the perfect supercell, in the DFT code, 6 runs (108 atoms): 198 to 465 s each on 32 vCPUs (AMD EPYC).", "PBEsol relaxations and searches for lower states under strain, in the DFT code, 3 runs (107 atoms): 734 to 2,649 s each on 32 vCPUs (AMD EPYC, Intel Xeon).", "PBEsol saddle search, in the DFT code (107 atoms): 862 s on 32 vCPUs (Intel Xeon).", "PBEsol saddle search and search for lower states, in the DFT code (107 atoms): 482 s on 32 vCPUs (AMD EPYC).", "PBEsol saddle searches and searches for lower states under strain, in the DFT code, 3 runs (107 atoms): 814 to 4,687 s each on 32 vCPUs (AMD EPYC, Intel Xeon).", "r²SCAN relaxation and search for lower states of the perfect supercell, in the DFT code (108 atoms): 88 s on 32 vCPUs (AMD EPYC).", "r²SCAN relaxation and search for lower states, in the DFT code (107 atoms): 965 s on 32 vCPUs (AMD EPYC).", "r²SCAN saddle search and search for lower states, in the DFT code (107 atoms): 505 s on 32 vCPUs (Intel Xeon).", "RPBE relaxation and search for lower states of the perfect supercell, in the DFT code (108 atoms): 39 s on 32 vCPUs (AMD EPYC).", "RPBE relaxation and search for lower states, in the DFT code (107 atoms): 537 s on 32 vCPUs (Intel Xeon).", "RPBE saddle search and search for lower states, in the DFT code (107 atoms): 744 s on 32 vCPUs (AMD EPYC)."]}